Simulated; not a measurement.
{"formula": "Cu2InGaO4", "space_group": "P-3m1", "property": "point defect", "of": {"defect": "F on O's site", "site": ["O", "2d", "1/3", "2/3", 0.4177]}, "method": {"name": "HSE06 supercell at one k-point, with the atoms held where r²SCAN left them after a search in PBEsol, and corrected for its size", "program": "VASP 6.6.1, with our DFT code for the band gap and the permittivities, and pydefect 0.10.1 for the correction"}, "notes": ["Charges from +1 to −1 were calculated, in a supercell of 96 atoms whose images lie 10.9 Å apart. There, at one mean-value k-point, away from Γ, VASP relaxed eleven defect structures with PBEsol, and then, with r²SCAN, the best at each charge that the defect held. A relaxation stops, often at its first step in the second functional, once it is predicted to gain under 4 meV more in the first or 8 meV in the second, and that gain is counted. One that runs out of steps may have up to 50 meV left. The size correction (after Kumagai and Oba) uses a static permittivity of 6.7 to 11.0 by axis. Of two sites it is on the one that is lowest at a charge of +1, by 0.13 eV in PBEsol. Its other charges were started only there, and on another site its levels may differ.", "Only the nearest neighbours are listed, so longer bonds may be left out.", "A shallow level's depth isn't the hybrid's own, since the model takes its mass and permittivity from the study in r²SCAN.", "The remaining notes are on the crystal's structure and ground state.", "r²SCAN binds monovalent Cu in oxides too weakly against divalent Cu and the metal, by about 0.1 eV for each Cu atom in our test against measurement. So it makes Cu₂O unstable against CuO and Cu, though the real one is stable.", "r²SCAN puts Cu's and Ag's filled d levels too high, so such a compound's gap is typically 0.8 to 1.5 eV too narrow, and can close."], "caution": "Some of these results are doubtful; see the notes after them.", "structure": {"cell": {"a": 3.132, "c": 11.548}, "sites": [["Cu", "2d", "1/3", "2/3", 0.2584], ["In", "1a", 0, 0, 0], ["Ga", "1b", 0, 0, 0.5], ["O", "2d", "1/3", "2/3", 0.0992], ["O", "2d", "1/3", "2/3", 0.4177]], "relaxed_in": "r²SCAN", "starting_structure": "a calculated one from the Open Quantum Materials Database"}, "values": {"host_band_gap_eV": 1.86, "stable_charges": [1, 0], "transition_levels": [{"charges": "+1/0", "above_valence_band_eV": 1.79, "below_conduction_band_eV": 0.07, "kind": "shallow donor"}]}, "ground_state": {"method": "r²SCAN", "program": "our DFT code", "energy_above_hull_meV_per_atom": 66, "magnetic_order": "none"}, "notes_on_the_results": {"notes": ["VASP then ran HSE06 on two of the defect's structures and on the perfect cell, with the atoms held. Those are the states that were stable in r²SCAN or might become so, and the hybrid hasn't tested any other charge. The valence-band top is the perfect cell's highest level, moved by r²SCAN's step from its k-point to the true top, and the gap of 1.9 eV is HSE06's by our DFT code.", "As the Fermi level rises through the gap, the defect's charge goes from +1 to 0. (+1/0) is shallow: no deeper state of its electron was found, and a hydrogen-like model with a calculated band mass of 0.48 free-electron masses binds it by roughly 0.075 eV. No negative state was found to be stable in the gap.", "Counting from the valence-band top, the study from r²SCAN's energies, in the same gap, has (+1/0) shallow, about 0.075 eV from the conduction-band bottom by a hydrogen-like model.", "At a charge of +1, it has 1 Cu at 1.87 Å and 3 Ga at 2.24 Å, where O had 1 Cu at 1.84 Å and 3 Ga at 2.04 Å.", "In HSE06 some of the charge is in a band at a charge of 0, so that state is left out.", "At a charge of −1 the extra electrons spread widely from each of the search's usual starting structures that settled in PBEsol, whose conduction band lies too low. So four distorted starting structures were relaxed again at a k-point where that band lies 0.85 eV higher. None gave a settled structure with those electrons localised in the gap. A DX centre isn't ruled out.", "These further numbers aren't settled. A state at a charge of 0 isn't counted, since some of the charge is in a band. If it is counted, then by HSE06's own states, at +1 and 0, (+1/0) lies 0.14 eV inside the conduction band. The energy of so spread an electron depends on the cell. At its one k-point, the perfect crystal's lowest empty level lies 0.48 eV above the conduction-band bottom, and the electron gains up to 0.11 eV by exchange with itself."], "on_the_method": {"known_error": "Twenty donors' levels were 0.13 eV from measured ones on average, but the eight deeper than 0.1 eV were 0.3 off and the worst 1.2."}}, "run_times": {"this_property": ["Our DFT code, r²SCAN single point (8 atoms, 144 k-points): 7 s on 4 vCPUs (Intel Xeon Platinum 8488C).", "Our DFT code, HSE06 single point with band energies (8 atoms, 225 k-points, bands at 3 k-points): 48 s on 16 vCPUs (AMD EPYC).", "Our DFT code, r²SCAN single point with band energies (8 atoms, 225 k-points, bands at 4 k-points): 7 s on 4 vCPUs (AMD EPYC).", "Our DFT code, r²SCAN DFPT Γ-point phonons, permittivity and Born charges with their ground state (8 atoms, 225 k-points, further k-points of its own for the field's response): 33 s on 16 vCPUs (AMD EPYC).", "pydefect, finite-size charge corrections, 11 runs: 2 s each on 4 vCPUs, summing to 22 s.", "Its runs, timed or not, include those on the perfect crystal, and the semilocal search for the defect's structures."]}}